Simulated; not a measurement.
{"formula": "Pt6InGe", "space_group": "P4/mmm", "property": "electric field gradients and quadrupole couplings", "method": {"name": "r²SCAN", "program": "dft", "known_error": "These runs use's own PAW data, which differ from the ground state's."}, "notes": ["The gradients are for atoms at rest. Vzz is the tensor's principal value of largest size. A coupling is the size of eQVzz/h, for the isotope's tabulated quadrupole moment Q (Stone, IAEA, INDC(NDS)-0833, 2021). A site's number counts its element's sites in the structure's order.", "Spin–orbit coupling is left out, which can move the gradients at and beside Pt and In. In our tests it moved some heavy elements' by next to nothing, and Bi's in Bi₂Se₃ by over half."], "caution": "Some of these results are doubtful; see the notes after them.", "structure": {"cell": {"a": 3.974, "c": 7.937}, "sites": [["Pt", "1a", 0, 0, 0], ["Pt", "1b", 0, 0, 0.5], ["Pt", "4i", 0, 0.5, 0.2579], ["In", "1c", 0.5, 0.5, 0], ["Ge", "1d", 0.5, 0.5, 0.5]], "relaxed_in": "r²SCAN", "starting_structure": "a calculated one from the Alexandria database"}, "values": {"sites": {"Pt1": {"Vzz_1e21_V_per_m2": -8.3, "asymmetry": 0.0, "Vzz_axis": "along c"}, "Pt2": {"Vzz_1e21_V_per_m2": -21.1, "asymmetry": 0.0, "Vzz_axis": "along c"}, "Pt3": {"Vzz_1e21_V_per_m2": -14.4, "asymmetry": 0.1, "Vzz_axis": "at right angles to c"}, "In": {"Vzz_1e21_V_per_m2": 1.62, "asymmetry": 0.0, "isotope": "115In", "quadrupole_coupling_size_MHz": 30.3, "highest_NQR_line_MHz": 5.06}, "Ge": {"Vzz_1e21_V_per_m2": -1.22, "asymmetry": 0.0, "isotope": "73Ge", "quadrupole_coupling_size_MHz": 5.76, "highest_NQR_line_MHz": 0.96}}}, "ground_state": {"method": "r²SCAN", "program": "dft", "energy_above_hull_meV_per_atom": 48, "magnetic_order": "none"}, "notes_on_the_results": {"notes": ["By Löwdin's projections in the DFT code, Pt1's d orbitals hold 9.05 electrons, and dxy + dx²−y² − (dxz + dyz)/2 − dz² is +0.06, with z along the axis of Vzz; Pt2's d orbitals hold 8.98 electrons, and dxy + dx²−y² − (dxz + dyz)/2 − dz² is +0.04, with z along the axis of Vzz; Pt3's d orbitals hold 9.00 electrons, and dxy + dx²−y² − (dxz + dyz)/2 − dz² is +0.05, with z along the axis of Vzz. These counts move charge from anions to cations, so they compare only between sites with like neighbours, and to about 0.03 electron. A positive imbalance makes Vzz more positive, but uneven p orbitals, which aren't counted, often outweigh it.", "The gradient at Pt1, Pt2 and Pt3 is what is left of large parts that cancel.", "At In and Ge, a coarser mesh of k-points may change the gradient by up to a quarter, or by 0.04 × 10²¹ V/m² where it is small.", "We haven't compared a gradient at Pt1, Pt2 and Pt3 with measurement, so the known error doesn't cover it.", "The remaining notes are on the crystal's structure and ground state.", "Another structure of this formula, one built by analogy with a form of Pt₆GaGe, in space group I-42m, lies 7 meV per atom below the crystal."]}, "run_times": {"this_property": ["r²SCAN single point with electric field gradients (8 atoms, 3,150 k-points): 51 s on 4 vCPUs (Intel Xeon).", "r²SCAN single point with electric field gradients on a coarser k-mesh as a check (8 atoms, 1,440 k-points): 60 s on 4 vCPUs (Intel Xeon).", "r²SCAN single point (8 atoms, 810 k-points): 23 s on 4 vCPUs (AMD EPYC).", "Together these used 8.9 vCPU-minutes."]}}